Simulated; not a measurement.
{"formula": "CrN2", "space_group": "P6_3/mmc", "property": "surface energy and band edges", "of": {"face": "(1 0 -1 2)", "termination": "CrN2, with CrN2 at 0.70 Å beneath it as cut"}, "method": {"name": "r²SCAN on a slab, with HSE06 for the band edges that are marked so", "program": "dft", "known_error": "In our tests on ten faces, ionisation energies were on average 0.4 eV off in HSE06 and 0.8 in r²SCAN, and up to 1.1 and 1.7 too low (MgO), and seven faces' affinities 0.3 and 0.4 eV off on average, and up to 0.9 and 1.2; the surface energy is untested."}, "notes": ["The slab has no spin, so any moment that Cr would take up at the face is left out.", "The band edges given are the crystal's own.", "The surface stress is rough: in our test on one face of a metal, it went from 0.8 to 1.9 N/m with the mesh and the thickness.", "The cut breaks 25.4 Cr–N (1.95 Å) bonds per nm², for the two new faces together.", "The slab is bare and stoichiometric. A learned potential (PET-OMat) chose its cut and starting positions, from which r²SCAN relaxed it, with its middle held. A reconstruction may have been missed."], "caution": "Some of these results are doubtful; see the notes after them.", "structure": {"cell": {"a": 2.714, "c": 7.32}, "sites": [["Cr", "2c", "1/3", "2/3", 0.25], ["N", "4e", 0, 0, 0.0912]], "relaxed_in": "r²SCAN", "starting_structure": "a calculated one from the Open Quantum Materials Database", "slab": {"atoms": 54, "thickness_A": 17.8, "surface_cell": {"a": 2.71, "b": 8.7, "gamma": 90.0}}}, "values": {"surface_energy_J_per_m2": 2.67, "ionisation_energy_eV": 4.62, "electron_affinity_eV": 3.87, "ionisation_energy_hse06_eV": 4.89, "electron_affinity_hse06_eV": 4.17, "work_function_eV": 4.36, "gap_at_face_eV": 0.0, "tensile_surface_stress_averaged_over_directions_N_per_m": 2.4, "outer_atoms_move_out_from_slab_middle_A": {"Cr": -0.16, "N": -0.06}}, "ground_state": {"method": "r²SCAN", "program": "dft", "energy_above_hull_meV_per_atom": 235, "magnetic_order": "none"}, "notes_on_the_results": {"notes": ["The face has states of its own at the Fermi level. Moments or a larger reconstruction could open a gap and lower the energy.", "HSE06 was run on a mesh that is coarse for a slab with no gap, so its band edges are less sure.", "The remaining notes are on the crystal's structure and ground state.", "At its size, the gap in r²SCAN is typically 20 to 40% too narrow, by our tests, and can be under half the real one."]}, "run_times": {"this_property": ["The learned potential PET-OMat, first guess at the structure, which DFT may not use (6 atoms): 9 s on 4 vCPUs (AMD EPYC).", "The learned potential PET-OMat, screening and relaxations of candidate slabs, 3 runs (at most 128 atoms): from 26 s (1 face) to 9.7 min (13 faces) on 16 vCPUs, summing to 11 min.", "r²SCAN relaxation in a fixed cell (36 atoms, 27 k-points, cell with vacuum, 8 steps): 28 s on 4 vCPUs (AMD EPYC 9R45).", "r²SCAN relaxation in a fixed cell (36 atoms, 70 k-points, cell with vacuum, 6 steps): 41 s on 16 vCPUs (AMD EPYC).", "r²SCAN single point (36 atoms, 140 k-points, cell with vacuum): 20 s on 16 vCPUs (AMD EPYC).", "r²SCAN single point, 3 runs (6 atoms): from 5 s (3,600 k-points) to 75 s (4,620 k-points) on 4 vCPUs, summing to 99 s.", "r²SCAN relaxation in a fixed cell, 6 runs (cell with vacuum): from 6 s (12 atoms, 196 k-points, 3 steps) to 72 s (54 atoms, 70 k-points, 6 steps) on 16 vCPUs, summing to 2.7 min.", "r²SCAN relaxation in a fixed cell (12 atoms, 81 k-points, cell with vacuum, 5 steps): 8 s on 4 vCPUs (Intel Xeon).", "r²SCAN single point, 5 runs (cell with vacuum): from 8 s (18 atoms, 400 k-points) to 65 s (54 atoms, 140 k-points) on 16 vCPUs (Intel Xeon), summing to 2.8 min.", "r²SCAN single point, 3 runs (cell with vacuum): from 10 s (12 atoms, 64 k-points) to 35 s (30 atoms, 24 k-points) on 4 vCPUs (Intel Xeon), summing to 62 s.", "HSE06 single point with band energies (6 atoms, 400 k-points, bands at 2 k-points): 15 s on 16 vCPUs (Intel Xeon).", "HSE06 single point (6 atoms, 400 k-points): 8 s on 16 vCPUs (AMD EPYC).", "r²SCAN single point with band energies, 2 runs (6 atoms, bands at 1 k-point): 4 s (400 k-points) and 7 s (484 k-points) on 4 vCPUs (Intel Xeon).", "HSE06 single point, 3 runs (cell with vacuum): from 25 s (12 atoms, 64 k-points) to 4.0 min (36 atoms, 24 k-points) on 16 vCPUs (Intel Xeon), summing to 5.1 min.", "Together these used 6.3 vCPU-hours.", "These runs were for 3 cuts of its faces together."]}}